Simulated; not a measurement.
{"formula": "C6H6N4O4", "space_group": "Cc", "property": "refractive index and optical absorption", "method": {"name": "r²SCAN+rVV10 by independent particles, moved to HSE06's gap, without excitons, local fields, phonons or spin–orbit coupling", "program": "dft", "known_error": "In our tests on three crystals of molecules or rare-gas atoms the refractive index was 6 to 9% too high, partly because their relaxed cells are denser than the measured ones."}, "notes": ["Local fields, which are strong in a molecule or a molecular ion, would lower the index most along its bonds, and can halve the birefringence, though they hardly changed a carbonate's.", "The onsets rest on HSE06's gap, which is too narrow in such crystals, and leave out excitons, which lower a real edge and so take back much of that error, or reverse it. In our two tests, that gap lay 0.3 and 0.4 eV above the measured edge of absorption.", "Coordinates of k are in the reciprocal axes of the conventional cell."], "caution": "The crystal's structure or ground state is in some doubt; see the notes after the results.", "values": {"refractive_index_at_long_wavelengths": 2.15, "electronic_permittivity": 4.62, "refractive_index_at_589_nm": 2.71, "refractive_index_at_589_nm_by_polarisation": {"at 27° from a": 1.61, "at 60° from c": 2.72, "along b": 3.47}, "birefringence_at_long_wavelengths": 1.044, "birefringence_at_589_nm": 1.858, "abbe_number": null, "onset_of_direct_absorption_at_1_per_μm_eV": 2.33, "onset_above_band_gap_eV": 0.09, "onset_of_direct_absorption_at_10_per_μm_eV": 2.34, "direct_absorption_at_589_nm_per_μm": 0, "efficiency_of_an_ideal_solar_cell_0.5_μm_thick_by_direct_absorption_percent": 14.3}, "structure": {"cell": {"a": 12.469, "b": 9.118, "c": 7.345, "beta": 122.05}, "sites": [["C", "4a", 0, 0.0315, 0], ["C", "4a", 0.0487, 0.3325, 0.0835], ["C", "4a", 0.1083, 0.0844, 0.1962], ["C", "4a", 0.1297, 0.2332, 0.2366], ["C", "4a", 0.4205, 0.3606, 0.3462], ["C", "4a", 0.4447, 0.2143, 0.3846], ["H", "4a", 0.032, 0.1866, 0.5668], ["H", "4a", 0.2106, 0.2707, 0.3866], ["H", "4a", 0.287, 0.37, 0.7708], ["H", "4a", 0.3406, 0.3979, 0.1945], ["H", "4a", 0.371, 0.2306, 0.7712], ["H", "4a", 0.3854, 0.1341, 0.2636], ["O", "4a", 0.0053, 0.4252, 0.4898], ["O", "4a", 0.1648, 0.4778, 0.8079], ["O", "4a", 0.1857, 0.1461, 0.827], ["O", "4a", 0.2824, 0.0409, 0.5318], ["N", "4a", 0.074, 0.4846, 0.1296], ["N", "4a", 0.1969, 0.0116, 0.8599], ["N", "4a", 0.3663, 0.3417, 0.7699], ["N", "4a", 0.4724, 0.39, 0.96]], "relaxed_in": "r²SCAN+rVV10", "starting_structure": "a measured one from the Crystallography Open Database"}, "ground_state": {"method": "r²SCAN+rVV10", "program": "dft", "energy_above_hull_meV_per_atom": 525, "magnetic_order": "none"}, "notes_on_the_results": {"notes": ["Every transition is moved up by 0.72 eV, which makes the least direct gap 2.33 eV, as in HSE06. The band gap in HSE06 is 2.24 eV, and without phonons nothing is absorbed between the two.", "The transition across r²SCAN+rVV10's least direct gap, at a point near k = (0.98, 0.09, −0.29), is weak: its Kane energy 2|p|²/m is 0.23 eV, as a mean over polarisations. No transition at that point up to 3.0 eV higher has a mean Kane energy of 1 eV. But absorption is strong just above that gap, so the transition across the least direct gap doesn't describe the edge.", "Up to 9 eV, the mean ε₂, smoothed by 0.1 eV, has peaks of 8.1 at 3.0 eV, 3.9 at 4.4 eV, 3.1 at 5.2 eV and 2.1 at 6.8 eV.", "The mean index rises by 0.1115 from 656 to 486 nm, for an Abbe number of 15.4, which doesn't count, since the crystal absorbs at or near those wavelengths.", "Sunlight (AM1.5G) offers 9.9 mA/cm² above the band gap of 2.24 eV, of which a film 500 nm thick on a mirror, with no reflection at its front, absorbs 8.0 by direct transitions. With only the radiative loss of a perfect absorber with that gap, a film's efficiency would be 14.3%.", "The remaining notes are on the crystal's structure and ground state.", "Its volume ends 5% smaller than in the measured structure from which it began. The calculation leaves out thermal and zero-point expansion.", "Another structure of this formula, a measured one (COD 2218124) in space group P-1, made of separate C₆H₆O₄N₄ molecules whose atoms are bonded differently, lies 81 meV per atom below the crystal.", "In our tests on crystals of molecules, so narrow a gap in r²SCAN+rVV10 was typically 25 to 40% narrower than HSE06's, which may itself be too narrow."]}, "run_times": {"this_property": ["HSE06 single point with band energies (40 atoms, 3×3×3 k-mesh, bands at 7 k-points): 45 s on 16 vCPUs (Intel Xeon).", "r²SCAN+rVV10 single point with independent-particle optics (40 atoms, 45 k-points, 165 bands, k·p interpolation between the k-points): 45 s on 16 vCPUs (Intel Xeon).", "r²SCAN+rVV10 single point with independent-particle optics (40 atoms, 45 k-points, 1 k-point for the optics, 51 empty bands): 37 s on 16 vCPUs (Intel Xeon).", "Together these used 34 vCPU-minutes."]}}